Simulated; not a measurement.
{"material": "amorphous Hf₄₃Al₃₅Si₂₂ oxide", "family": "amorphous high-κ oxides", "design": {"base": "Hf", "second": "Si", "second_percent": 22, "third": "Al", "third_percent": 35, "fourth": null, "fourth_percent": 0, "nitrogen": 0}, "nominal_atomic_percent": {"Al": 12.39, "Hf": 15.22, "O": 64.6, "Si": 7.79}, "method": "One cell of this glass, which learned potentials quenched from the melt and DFT then relaxed. One cell's values scatter about the glass's. Springs kept the hot anions from pairing. So fast a quench leaves more disorder than a real glass has, and the composition may really crystallise or unmix. VASP then calculated the cells in r²SCAN+rVV10 at one k-point, without spin. A cell counts as relaxed if no force is over 0.15 eV/Å. A learned potential proposes how the ions follow a strain or a field, and directions in which it slides are pinned. That can leave one cell's modulus a fifth too high. The moduli are Voigt's averages, an upper bound. Neighbours are counted within 1.32 times the cation's usual distance to its three nearest anions, and their means are over the cations. The mean bond length averages each kind of bond's median. The formation energy is from the elements' crystals and molecules, whose runs had their own cutoff and k-meshes, with no correction. The electrons' responses are plain r²SCAN's. The spectrum is of independent electrons on a finer mesh, with the empty bands raised by HSE06's shift. Tauc's line is fitted where α is 30,000 to 200,000 per cm, and no gap is given where it ends well below the cells' lowest transitions. The index is at 633 nm, from ε∞ in a finite field, with that spectrum's dispersion.", "check_against_measurements": {"summary": "Against measurements on dense films and bulk glasses of oxides and oxynitrides, this method's mean error, and its root-mean-square error in a change, were: density 1% low and 5% (45 cases); Young's modulus 18% low and 21% (29 cases); index 1% high and 3% (34 cases); dielectric constant κ 3% low and 37% (76 cases); Tauc gap 13% low and 23% (31 cases, and 1 with no value). Over amorphous materials of all sorts, they were 1% high and 2% for 50 bond lengths, and 1% high and 13% for 53 coordination numbers. No formation energy or thermal conductivity was compared.", "properties": {"density": {"bar": "met", "least_change_taken_as_resolved": "12%"}, "Young's modulus": {"bar": "missed, with an error in a change of 21% (23% among films), against a bar of 11% and 64% for predicting no change", "least_change_taken_as_resolved": "26%"}, "refractive index": {"bar": "missed, with an error in a change of 4.1% among films, against a bar of 3.5% and 19% for predicting no change", "least_change_taken_as_resolved": "7%"}, "dielectric constant κ": {"bar": "missed, with an error in a change of 37% (45% among films), against a bar of 15% and 90% for predicting no change", "least_change_taken_as_resolved": "57%"}, "Tauc gap": {"bar": "missed, with an error in a change of 23%, against a bar of 9% and 39% for predicting no change", "least_change_taken_as_resolved": "26%"}, "mean bond length": {"bar": "missed, with an error in a change of 2.7% among films, against a bar of 2% and 22% for predicting no change", "least_change_taken_as_resolved": "4%"}, "mean coordination number": {"bar": "missed, with an error in a change of 13% (15% among films), against a bar of 10% and 69% for predicting no change", "least_change_taken_as_resolved": "17%"}}}, "atoms_in_the_cell": {"Al": 12, "Hf": 15, "O": 64, "Si": 8}, "density_g_per_cm3": 5.575, "youngs_modulus_gpa": 94.477, "mean_coordination": 4.943, "mean_bond_length_angstrom": 1.917, "formation_energy_ev_per_atom": -3.337, "bulk_modulus_gpa": 99.047, "shear_modulus_gpa": 35.226, "failures": [], "structure_from_the_learned_potential": {"cubic_cell_side_angstrom": 10.831, "positions_angstrom": {"Al": [[3.303, 0.422, 8.887], [10.646, 8.271, 5.407], [0.218, 3.907, 0.596], [4.774, 6.1, 2.779], [1.162, 1.656, 2.651], [7.7, 6.781, 8.828], [2.927, 5.594, 0.842], [5.607, 9.263, 7.786], [6.749, 3.486, 3.147], [7.505, 1.838, 1.007], [9.182, 10.312, 10.745], [1.438, 5.564, 9.283]], "Hf": [[6.633, 0.782, 5.631], [10.221, 2.595, 5.753], [2.553, 3.592, 7.299], [2.333, 7.642, 7.374], [0.462, 9.034, 1.986], [7.603, 5.44, 5.316], [9.375, 10.652, 7.176], [6.269, 1.497, 8.974], [5.81, 9.842, 1.118], [5.791, 4.344, 0.126], [2.05, 10.789, 6.363], [4.884, 7.213, 9.756], [6.33, 8.703, 4.345], [2.682, 7.847, 3.759], [9.106, 0.552, 3.306]], "O": [[6.658, 8.204, 8.69], [2.137, 3.546, 9.4], [5.731, 4.938, 3.572], [8.977, 6.869, 1.87], [3.139, 6.318, 10.033], [6.398, 0.633, 0.144], [10.705, 6.759, 6.267], [4.735, 0.923, 4.92], [6.354, 5.809, 9.532], [10.757, 5.019, 8.322], [0.359, 0.092, 2.394], [1.143, 3.353, 6.052], [10.516, 9.05, 0.005], [9.211, 9.288, 2.606], [10.645, 2.039, 3.793], [7.944, 2.112, 2.773], [5.959, 2.232, 7.08], [2.869, 1.506, 7.534], [10.065, 4.408, 1.866], [4.996, 10.749, 8.645], [8.391, 6.132, 7.326], [7.197, 10.514, 3.923], [6.505, 2.906, 4.848], [7.627, 4.864, 0.868], [7.871, 2.42, 10.014], [9.343, 2.294, 7.685], [1.427, 2.646, 1.126], [0.565, 8.065, 3.79], [4.702, 8.846, 10.81], [8.903, 0.68, 1.155], [5.817, 9.586, 6.069], [9.532, 0.52, 9.38], [1.192, 5.322, 0.255], [0.263, 0.769, 6.459], [3.12, 1.267, 10.404], [3.976, 3.634, 5.964], [0.927, 7.393, 9.057], [7.889, 9.125, 0.361], [8.158, 4.749, 3.439], [1.125, 9.013, 6.327], [2.4, 5.603, 7.731], [2.908, 9.969, 4.567], [4.251, 8.024, 7.983], [6.107, 2.925, 1.53], [9.402, 9.479, 5.558], [2.966, 6.093, 2.585], [4.699, 10.431, 2.629], [2.738, 1.417, 3.275], [5.258, 3.049, 9.52], [2.47, 9.903, 8.12], [9.165, 7.006, 9.767], [6.723, 8.317, 2.288], [3.631, 3.897, 0.65], [6.179, 4.882, 6.517], [8.674, 1.196, 5.342], [9.418, 4.499, 5.9], [2.326, 8.724, 1.927], [9.791, 9.07, 8.321], [10.354, 3.01, 10.158], [4.935, 6.052, 0.982], [4.75, 7.636, 3.695], [7.543, 7.315, 4.871], [7.391, 0.175, 7.539], [2.79, 7.15, 5.57]], "Si": [[9.953, 5.6, 7.085], [8.723, 5.233, 1.963], [8.253, 8.3, 1.755], [5.542, 3.476, 6.085], [3.79, 0.322, 3.771], [2.672, 2.772, 10.752], [9.361, 2.172, 9.296], [10.329, 8.055, 9.443]]}}, "structure_relaxed_by_dft": {"cubic_cell_side_angstrom": 10.817, "positions_angstrom": {"Al": [[3.289, 0.402, 8.878], [10.619, 8.265, 5.396], [0.231, 3.912, 0.602], [4.783, 6.105, 2.785], [1.149, 1.658, 2.648], [7.698, 6.772, 8.822], [2.939, 5.59, 0.84], [5.589, 9.24, 7.781], [6.749, 3.489, 3.14], [7.493, 1.839, 1.012], [9.172, 10.3, 10.72], [1.446, 5.562, 9.269]], "Hf": [[6.619, 0.784, 5.631], [10.2, 2.6, 5.726], [2.54, 3.591, 7.296], [2.321, 7.653, 7.369], [0.454, 9.017, 1.979], [7.588, 5.443, 5.3], [9.372, 10.653, 7.162], [6.27, 1.479, 8.958], [5.81, 9.838, 1.119], [5.783, 4.324, 0.122], [2.047, 10.781, 6.34], [4.892, 7.198, 9.75], [6.331, 8.7, 4.336], [2.672, 7.83, 3.747], [9.082, 0.543, 3.301]], "O": [[6.651, 8.19, 8.685], [2.137, 3.536, 9.392], [5.768, 4.968, 3.591], [8.958, 6.853, 1.865], [3.149, 6.299, 10.012], [6.382, 0.642, 0.14], [10.689, 6.755, 6.255], [4.698, 0.895, 4.951], [6.371, 5.794, 9.535], [10.742, 5.014, 8.314], [0.355, 0.092, 2.393], [1.13, 3.359, 6.045], [10.498, 9.038, 10.817], [9.19, 9.271, 2.599], [10.621, 2.041, 3.778], [7.946, 2.126, 2.769], [5.951, 2.228, 7.068], [2.84, 1.494, 7.536], [10.1, 4.427, 1.891], [4.984, 10.727, 8.625], [8.379, 6.138, 7.317], [7.173, 10.517, 3.892], [6.466, 2.883, 4.823], [7.641, 4.803, 0.883], [7.862, 2.409, 10.0], [9.335, 2.303, 7.671], [1.432, 2.643, 1.126], [0.559, 8.06, 3.786], [4.704, 8.841, 10.795], [8.877, 0.666, 1.152], [5.826, 9.569, 6.069], [9.549, 0.528, 9.365], [1.209, 5.318, 0.253], [0.261, 0.78, 6.429], [3.109, 1.246, 10.398], [3.961, 3.626, 5.962], [0.924, 7.384, 9.048], [7.872, 9.121, 0.352], [8.174, 4.738, 3.451], [1.099, 9.021, 6.325], [2.391, 5.598, 7.712], [2.882, 9.942, 4.54], [4.251, 7.996, 7.975], [6.081, 2.916, 1.537], [9.377, 9.483, 5.537], [2.979, 6.074, 2.586], [4.689, 10.421, 2.631], [2.724, 1.42, 3.276], [5.25, 3.041, 9.494], [2.47, 9.87, 8.097], [9.152, 6.987, 9.774], [6.706, 8.3, 2.28], [3.638, 3.889, 0.646], [6.175, 4.871, 6.514], [8.649, 1.199, 5.341], [9.398, 4.496, 5.893], [2.315, 8.693, 1.902], [9.764, 9.055, 8.309], [10.339, 3.016, 10.162], [4.944, 6.043, 0.986], [4.743, 7.641, 3.695], [7.551, 7.316, 4.854], [7.388, 0.192, 7.537], [2.785, 7.158, 5.564]], "Si": [[9.936, 5.594, 7.073], [8.731, 5.213, 1.972], [8.236, 8.283, 1.742], [5.529, 3.47, 6.073], [3.775, 0.318, 3.77], [2.676, 2.758, 10.743], [9.355, 2.181, 9.282], [10.31, 8.043, 9.432]]}}, "run_times": ["melt and quench on the learned potential PET-MAD-S 1.6 (with VASP's single points, to correct its pressure), 6 runs (96 to 99 atoms): 6,956 to 7,451 s each on 4 vCPUs (AMD EPYC).", "r²SCAN+rVV10 relaxation in VASP, 6 runs (96 to 99 atoms): 403 to 1,007 s each on 16 vCPUs (AMD EPYC).", "r²SCAN response to a field in VASP, 4 runs (96 to 99 atoms): 1,244 to 1,739 s each on 16 vCPUs (AMD EPYC).", "r²SCAN+rVV10 force constants in VASP, 4 runs (96 to 99 atoms): 448 to 1,195 s each on 16 vCPUs (AMD EPYC).", "r²SCAN+rVV10 elastic constants in VASP, 6 runs (96 to 99 atoms): 607 to 1,460 s each on 16 vCPUs (AMD EPYC, Intel Xeon).", "HSE06 levels in VASP, 4 runs (96 to 99 atoms): 187 to 217 s each on 16 vCPUs (AMD EPYC).", "r²SCAN optical spectrum in VASP, 4 runs (96 to 99 atoms): 655 to 872 s each on 16 vCPUs (AMD EPYC)."]}